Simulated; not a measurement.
{"formula": "Cs3As2", "space_group": "C2/c", "property": "electric field gradients and quadrupole couplings", "method": {"name": "r²SCAN+rVV10", "program": "dft", "known_error": "In our tests on 74 crystals, none a known magnet or with a U, 83 quadrupole couplings lay typically 10% from the measured ones, but small ones can be far off, and in four salts with nearly degenerate d orbitals Fe's Mössbauer splittings were mostly 1.6 to 3 times too large."}, "notes": ["The gradients are for atoms at rest. Vzz is the tensor's principal value of largest size. A coupling is the size of eQVzz/h, for the isotope's tabulated quadrupole moment Q (Stone, IAEA, INDC(NDS)-0833, 2021). A site's number counts its element's sites in the structure's order.", "The gradients are those of the magnetic state, whose order, uneven filling of the orbitals or slight distortion can give a site a gradient or an asymmetry that the structure's symmetry forbids. Where it makes a site's atoms differ, the largest is given. An NQR line leaves out the hyperfine field of that order, which would split it."], "caution": "Some of these results are doubtful; see the notes after them.", "values": {"sites": {"Cs1": {"Vzz_1e21_V_per_m2": -2.58, "asymmetry": 0.61, "isotope": "133Cs", "quadrupole_coupling_size_MHz": 0.214, "highest_NQR_line_MHz": 0.044}, "Cs2": {"Vzz_1e21_V_per_m2": 5.4, "asymmetry": 0.77, "isotope": "133Cs", "quadrupole_coupling_size_MHz": 0.448, "highest_NQR_line_MHz": 0.09}, "As": {"Vzz_1e21_V_per_m2": 15.7, "asymmetry": 0.48, "Vzz_axis": "towards a neighbouring As", "isotope": "75As", "quadrupole_coupling_size_MHz": 118, "highest_NQR_line_MHz": 61.4}}}, "structure": {"cell": {"a": 9.262, "b": 9.45, "c": 9.452, "beta": 103.75}, "sites": [["Cs", "4e", 0, 0.1685, 0.25], ["Cs", "8f", 0.2098, 0.4575, 0.981], ["As", "8f", 0.0846, 0.2105, 0.6728]], "relaxed_in": "r²SCAN+rVV10", "starting_structure": "a calculated one, made by putting other elements into a structure from the Materials Project or the Crystallography Open Database and relaxing it with the learned potential PET-OMat"}, "ground_state": {"method": "r²SCAN+rVV10", "program": "dft", "energy_above_hull_meV_per_atom": 2, "magnetic_order": "ferromagnetic", "kind_of_order_is_decided_in_this_method": false}, "notes_on_the_results": {"notes": ["By Löwdin's projections, As's p orbital along the axis of Vzz holds 1.00 electrons, and the two across it 1.31 each on average. These counts move charge from anions to cations, so they compare only between sites with like neighbours, and to about 0.03 electron. In our tests such counts followed large changes of a gradient, but not always those of about 10%.", "At Cs1 and Cs2, a coarser mesh of k-points may change the gradient by up to a quarter, or by 0.04 × 10²¹ V/m² where it is small.", "The remaining notes are on the crystal's structure and ground state.", "DFT often gives a metal weak moments that the real one lacks, so this one's may not be real."]}, "run_times": {"this_property": ["r²SCAN+rVV10 single point with electric field gradients, 2 runs (10 atoms, spin-polarised): 2.8 min (605 k-points) and 5.1 min (1,080 k-points) on 16 vCPUs (Intel Xeon).", "r²SCAN+rVV10 single point (10 atoms, 252 k-points, spin-polarised): 84 s on 16 vCPUs (Intel Xeon).", "Together these used 2.5 vCPU-hours."]}}